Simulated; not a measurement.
{"formula": "TiSnSe4", "space_group": "P2/m", "property": "Bader charges", "method": {"name": "r²SCAN+rVV10, with Bader's analysis of the density", "program": "our DFT code", "known_error": "In our tests on over 100 crystals, our DFT code's and VASP's mean charges of an element differed by 0.01 e in the median, and by about 0.3 e at most, in perchlorates, where our DFT code's match a calculation with all the electrons."}, "notes": ["Sites are numbered by element in the order of the structure's list, and are given only where an element's atoms differ by 0.05 e or more.", "A Bader charge is not an oxidation state: in a salt it's usually smaller, and in an alloy it also counts how the atoms share the space.", "Our own script averages the atoms' charges, and gives any maximum of the density on a bond between two like atoms of a non-metal or metalloid to those atoms.", "Electrons between the atoms, as in an electride, count as an atom's unless the density has a maximum there.", "The values leave out spin–orbit coupling."], "values": {"mean_charges_e": {"Ti": 1.75, "Sn": 1.35, "Se": -0.78}, "charges_of_unlike_sites_e": {"Se1": -0.72, "Se2": -0.83}, "mean_basin_volumes_Å3": {"Ti": 9.8, "Sn": 16.5, "Se": 30.4}}, "structure": {"cell": {"a": 6.558, "b": 3.678, "c": 6.522, "beta": 109.86}, "sites": [["Ti", "1a", 0, 0, 0], ["Sn", "1e", 0.5, 0.5, 0], ["Se", "2m", 0.2338, 0, 0.7486], ["Se", "2n", 0.2348, 0.5, 0.2457]], "relaxed_in": "r²SCAN+rVV10", "starting_structure": "a calculated one from the Alexandria database"}, "ground_state": {"method": "r²SCAN+rVV10", "program": "our DFT code", "energy_above_hull_meV_per_atom": 69, "magnetic_order": "none"}, "repeats": [{"of": "Bader's analysis", "report": ["The program critic2 divided VASP's r²SCAN+rVV10 density of our DFT code's structure among the atoms by Bader's method.", "Bader charges, in e, as each element's mean: Ti +1.73, Sn +1.35 and Se −0.77.", "Where an element's atoms differ, their charges by site are: Se1 −0.72 and Se2 −0.82."]}], "run_times": {"this_property": ["Our DFT code, r²SCAN+rVV10 single point with Bader charges (6 atoms, 616 k-points): 12 s on 16 vCPUs (AMD EPYC)."]}}